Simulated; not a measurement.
{"subject": "Diffusion of one Na adatom on Pd(100)", "series": ["Adatoms on Pd(100), in which the adatom changes", "Na adatoms on metals' fcc (100) faces, in which the substrate's metal changes"], "substrate": "The cell has Pd₈₀ and one adatom, in 10.96 × 10.96 Å at 90°, and is 23.2 Å high. It was cut from the fcc crystal (a = 3.875 Å in PBEsol), with close-packed rows along x, and its lowest 32 atoms are held. The clean slab was relaxed in each semilocal method, also from one random shake, which found nothing lower by over 0.02 eV. No other reconstruction was tried, whatever the real face does.", "method": {"PBEsol": "Plane-wave PAW in the DFT code, with a cutoff of 420 eV (the middle of a smooth one), 3 × 3 k-points centred on Γ, Gaussian smearing of 0.15 eV extrapolated to zero, and a dipole correction. Sites and saddles were run without spin, unless a test of each found a lower magnetic state. Each site and saddle is converged to 0.03 eV/Å on DFT's own forces, and each saddle's DFT curvature along its path is negative or nearly zero, unless a doubt says otherwise. Forces had an SCF tolerance of 1e-6 eV an atom, which is looser than the default. Each energy had the default, and the program's search for lower electronic states. In a magnetic slab that search keeps the order of the slab's moments.", "r²SCAN+rVV10": "Converged in the same way at its own lattice constant (+0.4%), with a cutoff of 450 eV. Its points began at PBEsol's, and it had no search of its own for other sites or paths.", "RPBE": "Converged in the same way at its own lattice constant (+2.7%), with a cutoff of 420 eV. Its points began at PBEsol's, and it had no search of its own for other sites or paths.", "search": "The learned potential PET-MAD-S v1.6.0, corrected to this case's 8 PBEsol points, proposed the structures. From 5 unlike places it found 1 site and traced 1 path between sites, and 2 exchanges with one surface atom, of which DFT followed the lowest if it came within about 0.6 eV of the hops. Every energy here is DFT's, but which sites a saddle joins, and the stability of each point in other directions, rest on that corrected potential. An exchange that DFT didn't follow can still end far below the adatom's lowest site.", "left_out": "The energies have no zero-point or thermal part, and no spin–orbit coupling. The cell is neutral, and the surface has no defects but those named."}, "known_errors": ["Against 87 measured barriers on flat faces, mostly of metals, r²SCAN+rVV10's median error is 26% (0.08 eV), more often too high than too low, which misses our mark of 20%. Between cases that share an adatom or a substrate and differ by over 0.1 eV, it has the right order in 169 of 186 pairs, with a mean error of 47% of the mean difference. The measurements have errors too, and those of different laboratories sometimes differ severalfold. On the 67 that all three have, the median errors are 25% in r²SCAN+rVV10, 26% in PBEsol and 19% in RPBE.", "Against 26 measured adsorption energies of metal atoms, nearly all on metals, r²SCAN+rVV10's median error is 26% (0.53 eV; always guessing the measured median gives 15%), and it binds too strongly in 21. That misses our mark of 10%.", "A harder search from other starts, begun on another potential, was made for 24 random cases of this sort. It changed none of 31 barriers by over 0.03 eV, and 2 more had a value in only one of the searches. Rearranged structures are only met by chance, and it met one over 0.1 eV below the usual search's lowest in 1 of those cases. In one its lowest site was 1.6 eV (20%) higher.", "In 15 random cases on flat metals, two more layers with a finer k-mesh and more vacuum changed barriers by a mean of 0.01 eV (2% of their mean size) and at most 0.03 eV, and adsorption energies by a mean of 0.04 eV (1% or less of their mean size) and at most 0.14 eV. In 1 case the larger cell gave no barrier. In one more the two cells' lowest sites were unlike structures, 2.8 eV apart.", "In 11 random cases on flat metals, a wider cell changed barriers by a mean of 0.01 eV (3% of their mean size) and at most 0.07 eV, and adsorption energies by a mean of 0.04 eV (1% of their mean size) and at most 0.11 eV. In one more the two cells' lowest sites were unlike structures, 1.1 eV apart."], "meanings": "An adsorption energy is from the clean slab and the free atom, and is negative where the atom binds. A barrier for hopping is the highest saddle on the lowest route that was found from the adatom's lowest site to a copy of it, less that site's energy. A structure counts as rearranged, and not as a site, if an atom of the slab has left its place, or if the adatom lies over 2 Å below where it would touch the slab from above (by covalent radii).", "doubts": ["Some of these results are doubtful; see the notes after them."], "energies_eV": {"barrier for hopping, in the easiest direction": {"PBEsol": 0.147, "r²SCAN+rVV10": 0.147, "RPBE": 0.147}, "adsorption energy": {"PBEsol": -2.729, "r²SCAN+rVV10": -2.731, "RPBE": -2.262}}, "agreement_between_methods": ["The barrier for hopping spans 0.000 eV among these 3 methods, or 0% of their mean size.", "The adsorption energy spans 0.469 eV among these 3 methods, or 18% of their mean size.", "They agree on the sign of each energy that more than one of them gives."], "rates_per_second": {"about": "At 25, 100, 250 and 400 °C, for crossing one copy of that saddle from the site that its barrier counts from, by transition-state theory with no tunnelling or recrossing. Every method takes PBEsol's prefactors, which treat the adatom alone, on a held slab, as a quantum harmonic oscillator. The prefactors haven't been checked against measurements, and an error of 0.1 eV in a barrier changes a rate 49-fold at 25 °C and 5.6-fold at 400 °C.", "hopping, in the easiest direction": {"prefactor": "2.3e12, 2.3e12, 2.2e12, 2.2e12 (from vibrations of 2.5, 2.5 and 5.2 THz at the site, and 2.5 and 5.7 THz across the saddle)", "note": "The barrier is under 3 kT from 400 °C in PBEsol, r²SCAN+rVV10 and RPBE. The motion is then no longer by separate hops, and the rate is only a scale.", "PBEsol": "7.4e9, 2.3e10, 8.6e10, 1.8e11", "r²SCAN+rVV10": "7.4e9, 2.3e10, 8.6e10, 1.8e11", "RPBE": "7.4e9, 2.3e10, 8.6e10, 1.8e11", "fastest_over_slowest": "1, 1, 1, 1"}}, "routes_in_PBEsol": {"barrier for hopping, in the easiest direction": "Routes of this height span the whole plane. On the corrected potential one of them has 1 move, of 2.7 Å, and advances by (0.0, 2.7) Å."}, "sites_and_saddles_in_PBEsol": {"lowest site": {"place": "a fourfold hollow", "nearest_neighbours_A": "1 Pd at 2.94, 1 Pd at 2.95, 1 Pd at 2.96, 1 Pd at 2.97", "height_over_the_clean_slab's_outermost_atom_A": 2.22, "most_displaced_atom_of_the_slab": "Pd, by 0.01 Å", "adatom's_Bader_charge_e": 0.82, "adatom's_Hirshfeld_moment_muB": 0.0, "change_in_the_work_function_eV": -1.05, "atoms_around_the_adatom_A": "Na 0.00 0.00 0.00; Pd -1.36 -1.35 -2.22; Pd 1.39 -1.35 -2.22; Pd -1.36 1.40 -2.22; Pd 1.39 1.40 -2.22; Pd 0.02 0.03 -4.12"}, "saddle of the hop": {"energy_over_the_lowest_site_eV": 0.147, "place": "a bridge", "nearest_neighbours_A": "2 Pd at 2.78", "height_over_the_clean_slab's_outermost_atom_A": 2.36, "most_displaced_atom_of_the_slab": "Pd, by 0.05 Å", "adatom's_Bader_charge_e": 0.83, "adatom's_Hirshfeld_moment_muB": 0.0, "change_in_the_work_function_eV": -1.19, "adatom's_rough_share_of_the_motion_along_the_path": 0.99, "atoms_around_the_adatom_A": "Na 0.00 0.00 0.00; Pd -1.38 0.00 -2.41; Pd 1.39 0.00 -2.41; Pd -1.37 2.72 -2.34; Pd 1.37 2.72 -2.34; Pd -1.37 -2.73 -2.34; Pd 1.37 -2.73 -2.34"}}, "clean_surface": {"work_function_eV": {"PBEsol": 5.24, "r²SCAN+rVV10": 5.14, "RPBE": 4.89}, "top_layer's_d_band_centre_from_the_Fermi_level_eV": {"PBEsol": {"Pd": -1.73}}, "largest_Hirshfeld_moment_of_an_atom_muB": {"PBEsol": 0.0, "r²SCAN+rVV10": 0.47, "RPBE": 0.32}}, "free_atom": {"moment_muB": {"PBEsol": 1.0, "r²SCAN+rVV10": 1.0, "RPBE": 1.0}}, "notes_on_the_results": {"doubts": ["The clean slab is magnetic in r²SCAN+rVV10 (up to 0.47 μB on an atom) and RPBE (up to 0.32 μB on an atom), but not in PBEsol. That magnetism may be an error of the functional, which its values then carry."]}, "run_times": ["r²SCAN+rVV10 relaxation of a bulk metal in the DFT code (1 atoms): 9 s on 8 vCPUs (AMD EPYC).", "r²SCAN+rVV10 relaxation of a clean slab (80 atoms): 1,175 s on 16 vCPUs (AMD EPYC).", "PBEsol relaxation of a bulk metal in the DFT code (1 atoms): 7 s on 8 vCPUs (AMD EPYC).", "PBEsol relaxation of a clean slab, 2 runs (80 atoms): 53 to 284 s each on 16 vCPUs (AMD EPYC).", "search for sites and paths on the learned potential PET-MAD-S v1.6.0 (81 atoms): 160 s on 8 vCPUs (AMD EPYC).", "PBEsol single points that steer the search in the DFT code, 2 runs (81 atoms): 10 to 16 s each on one H100.", "search for sites and paths on the learned potential PET-MAD-S v1.6.0, corrected to the DFT points so far, 2 runs (81 atoms): 207 to 390 s each on 8 vCPUs (AMD EPYC).", "PBEsol points that settle a minimum, and its search for lower states, in the DFT code (81 atoms): 32 s on one H100.", "PBEsol points that settle a saddle, and its search for lower states, in the DFT code (81 atoms): 36 s on one H100.", "PBEsol single point of a clean slab, with the search for lower states, in the DFT code (80 atoms): 264 s on 16 vCPUs (AMD EPYC).", "PBEsol states of a free atom in the DFT code (1 atoms): 9 s on 8 vCPUs (AMD EPYC).", "PBEsol single points for the adatom's vibrations in the DFT code, 2 runs (81 atoms): 20 to 28 s each on one H100.", "r²SCAN+rVV10 single point of a clean slab, with the search for lower states, in the DFT code (80 atoms): 378 s on 16 vCPUs (AMD EPYC).", "r²SCAN+rVV10 states of a free atom in the DFT code (1 atoms): 26 s on 8 vCPUs (AMD EPYC).", "r²SCAN+rVV10 points that settle a minimum, and its search for lower states, in the DFT code (81 atoms): 44 s on one H100.", "r²SCAN+rVV10 points that settle a saddle, and its search for lower states, in the DFT code (81 atoms): 53 s on one H100.", "RPBE relaxation of a bulk metal in the DFT code (1 atoms): 12 s on 8 vCPUs (AMD EPYC).", "RPBE relaxation of a clean slab, 2 runs (80 atoms): 61 to 484 s each on 16 vCPUs (AMD EPYC).", "RPBE single point of a clean slab, with the search for lower states, in the DFT code (80 atoms): 442 s on 16 vCPUs (AMD EPYC).", "RPBE states of a free atom in the DFT code (1 atoms): 10 s on 8 vCPUs (AMD EPYC).", "RPBE points that settle a minimum, and its search for lower states, in the DFT code (81 atoms): 38 s on one H100.", "RPBE points that settle a saddle, and its search for lower states, in the DFT code (81 atoms): 57 s on one H100."]}